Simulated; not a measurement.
{"formula": "Sr2InRuO6", "space_group": "Fm-3m", "property": "band gap", "method": {"name": "HSE06, without phonons or spin–orbit coupling", "program": "dft", "known_error": "In our one test on a magnet of a 4d or 5d metal HSE06's gap was about 2 eV wider than the measured one, and in 44 magnetic insulators of 3d metals it missed by 0.7 eV on average."}, "notes": ["Whether the gap is direct is judged in the zone of the magnetic cell, which is twice as large as the crystal's primitive cell and folds its bands.", "HSE06 with spin–orbit coupling isn't set up here for magnets.", "Spin–orbit coupling, which is left out, may change this gap.", "The remaining notes are on the crystal's structure and ground state.", "r²SCAN can choose the wrong magnetic order, or give one to a crystal that really has none."], "caution": "The crystal's structure or ground state is in some doubt; see the notes after the results.", "structure": {"cell": {"a": 8.074}, "sites": [["Sr", "8c", 0.25, 0.25, 0.25], ["In", "4a", 0, 0, 0], ["Ru", "4b", 0.5, 0.5, 0.5], ["O", "24e", 0.2604, 0, 0]], "relaxed_in": "r²SCAN", "starting_structure": "a calculated one from the Alexandria database"}, "values": {"band_gap_eV": 2.49, "gap_type": "indirect", "least_direct_gap_eV": 2.78, "band_gap_with_spin_orbit_eV": null}, "ground_state": {"method": "r²SCAN", "program": "dft", "energy_above_hull_meV_per_atom": 34, "band_gap_eV": 1.17, "magnetic_order": "antiferromagnetic"}, "notes_on_the_results": {"notes": ["The remaining notes are on the crystal's structure and ground state.", "The crystal lies 34 meV per atom above another structure of this formula, one from our own calculations in space group P2_1/c.", "The ground state leaves out spin–orbit coupling, which is strong on Ru, and can change or remove the moments, and with them the order and any gap."]}, "run_times": {"this_property": ["HSE06 single point with band energies (20 atoms, 32 k-points, bands at 2 k-points, spin-polarised): 35 s on 16 vCPUs (AMD EPYC)."]}}